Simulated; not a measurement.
{"formula": "Y2ScAg", "space_group": "Imm2", "property": "magnetic ground state among collinear orders", "method": {"name": "r²SCAN", "program": "dft", "known_error": "On metals with no moment on V to Ni or in an f shell in our tests, it told rightly whether a magnet has a net moment or is an antiferromagnet in 4 of 7, gave moments to 7 of 18 that have no magnetic order, and made weak magnets' moments several times too large. Its competing phases and elements may have used any of our builds. Put on one zero, their energies agreed within 0.13 meV per atom in nine of ten, but about one magnetic run in fifty ended in another state."}, "values": {"magnetic_order": "none", "kind_of_order_is_decided_in_this_method": true, "net_moment_μB_per_formula_unit": 0.0}, "structure": {"cell": {"a": 3.629, "b": 5.238, "c": 11.146}, "sites": [["Y", "2a", 0, 0, 0], ["Y", "2b", 0, 0.5, 0.2131], ["Sc", "2a", 0, 0, 0.4244], ["Ag", "2b", 0, 0.5, 0.727]], "relaxed_in": "r²SCAN", "starting_structure": "a calculated one from the Alexandria database"}, "ground_state": {"method": "r²SCAN", "program": "dft", "energy_above_hull_meV_per_atom": 62}, "notes_on_the_results": {"notes": ["No lower state came from starting with parallel or opposed spins."]}}